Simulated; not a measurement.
{"material": "Al0.75Sc0.25N with Y on 16.7% of the cation sites, as a (0001) film at -2% biaxial strain", "wanted": "its permittivity, stiffness and piezoelectric constants", "series": ["Wurtzites with 8 Y on cation sites, in a cell of 48 formula units, as a film at -2% strain: the host changes", "Al0.75Sc0.25N with 8 X on cation sites, in a cell of 48 formula units, as a film at -2% strain: the element X changes", "Al0.75Sc0.25N with n Y on cation sites, in a cell of 48 formula units, as a film at -2% strain: the number n changes", "Al0.75Sc0.25N with 8 Y on cation sites, in a cell of 48 formula units, as a film: the strain changes"], "method": "Plane-wave PAW DFT in our DFT code, at 0 K, in a neutral periodic cell of 48 formula units, Al28Sc12Y8N48, with a smooth cutoff centred at 570 eV (510 in HSE06). Structures were searched with the learned potential PET-MAD, and relaxed on the forces of r²SCAN+rVV10. The cations are in one fixed quasi-random arrangement. The film is a bulk cell with no surfaces, whose plane is held at this strain from the same composition's stress-free wurtzite phase (positive is tensile). Its height is free. Values in r²SCAN, PBEsol and LDA are each relaxed again in that functional, on its own lattice. Gaps are between the last filled and the first empty level on four k-points that include Γ, after a search for lower electronic states, and HSE06's are on the r²SCAN+rVV10 structures. Optical permittivities and Born charges are by perturbation theory, on k-points that our DFT code refines. The ions' harmonic response, the stiffness and the Berry phases are by finite differences on the k-point (¼, ¼, ¼).", "definitions": "Permittivities are relative and at fixed strain, stiffnesses are at fixed field, and piezoelectric constants are the proper ones. All are those of one domain, with no part from moving walls, hopping defects or a change of phase. Axis 3 is c, from a cation to the anion that it bonds along c, and the tensors are averaged about it. d33f = e33/C33 and e31f = e31 − e33·C13/C33 are a clamped film's, kt² = e33²/(e33² + ε₀·ε33·C33), and the sound speed is the longitudinal one at open circuit. Stiffnesses are the slopes of the stress in the strained state, and C13 is that of σ3. The effective polar frequency is that at which one vibration with all the Born charges' strength would give the ions' part of the permittivity. The shifts are means along axis 3, for a field or a strain along it, and linearity is tested only there. Coordinations are Hoppe's effective ones.", "known_errors": ["Mean errors of r²SCAN+rVV10 against measurements at room temperature, with marks that were set beforehand: undoped wurtzites' stiffness, 5% on 15 values (mark 10%); undoped wurtzites' piezoelectric constants, 17% on 6 values (mark 20%); undoped wurtzites' static permittivity, 8% on 5 values (mark 15%); AlScN's stiffness, 5% on 14 values (mark 10%) and 8% on 6 changes with doping (mark 50%); AlScN's piezoelectric constants e, 10% on 11 values (mark 20%) and 22% on 2 changes with doping (mark 50%); AlScN's piezoelectric constants d, 13% on 7 values (mark 30%); d33 in wurtzite alloys other than AlScN, 57% on 4 values (mark 30%), which misses; their gain in d33, 37% on 6 changes with doping (mark 50%); AlN alloys' coupling, 36% on 7 values (mark 30%) and 65% on 2 changes with doping (mark 50%), which misses; AlN alloys' sound speed, 6% on 5 values (mark 7%) and 20% on 3 changes with doping (mark 50%); AlN alloys' static permittivity, 19% on 8 values (mark 20%); wurtzites' optical permittivity, 12% on 11 values (mark 10%) and 37% on 5 changes with doping (mark 50%), which misses.", "For AlN and its alloys alone, the sizes were off by these amounts: static permittivity −35 to +15% (9 values); constants e −13 to +24% (14 values); constants d −22 to +28% (9 values); coupling −4 to +94% (7 values); stiffness −16 to +14% (19 values); optical permittivity −6 to −3% (3 values).", "Most alloys' measured values are films' or resonators', and laboratories differ by up to about half, so that error may not all be the method's. Strained films, GaN's piezoelectric constants and hosts other than AlN, GaN and ZnO weren't checked against measurements.", "Against denser k-meshes, in three alloys, the semilocal permittivities, stiffnesses and e33 moved by 0.2% at most, and the shears' e by under 2%.", "In 8 polar cells VASP, along our DFT code's patterns of shifts, differed on average by 12.6% in the ions' part of ε33, 1.2% in e33 and 0.3% in C33.", "In 12 nitride alloys, the standard deviation between two or three quasi-random arrangements was 0 to 8% in e33, 1 to 12% in d33f and 0 to 5% in ε33."], "phases": {"wurtzite": {"static_permittivity_33": {"r²SCAN+rVV10": 13.13, "r²SCAN": 13.16, "PBEsol": 13.98, "LDA": 13.77}, "static_permittivity_11": {"r²SCAN+rVV10": 10.18, "r²SCAN": 10.19, "PBEsol": 10.74, "LDA": 10.59}, "optical_permittivity_33": {"r²SCAN+rVV10": 5.39, "r²SCAN": 5.37, "PBEsol": 5.92, "LDA": 5.87}, "optical_permittivity_11": {"r²SCAN+rVV10": 5.23, "r²SCAN": 5.21, "PBEsol": 5.71, "LDA": 5.68}, "e33_C_per_m2": {"r²SCAN+rVV10": 2.0, "r²SCAN": 1.91, "PBEsol": 2.12, "LDA": 2.25}, "e31_C_per_m2": {"r²SCAN+rVV10": -0.79, "r²SCAN": -0.77, "PBEsol": -0.79, "LDA": -0.82}, "e15_C_per_m2": {"r²SCAN+rVV10": -0.48, "r²SCAN": -0.46, "PBEsol": -0.47, "LDA": -0.49}, "d33f_pm_per_V": {"r²SCAN+rVV10": 8.83, "r²SCAN": 8.38, "PBEsol": 10.29, "LDA": 10.63}, "e31f_C_per_m2": {"r²SCAN+rVV10": -1.95, "r²SCAN": -1.85, "PBEsol": -2.12, "LDA": -2.28}, "thickness_coupling_kt2_percent": {"r²SCAN+rVV10": 13.2, "r²SCAN": 12.1, "PBEsol": 15.0, "LDA": 16.4}, "C33_GPa": {"r²SCAN+rVV10": 227, "r²SCAN": 228, "PBEsol": 206, "LDA": 212}, "C11_GPa": {"r²SCAN+rVV10": 271, "r²SCAN": 272, "PBEsol": 258, "LDA": 268}, "C12_GPa": {"r²SCAN+rVV10": 153, "r²SCAN": 150, "PBEsol": 148, "LDA": 157}, "C13_GPa": {"r²SCAN+rVV10": 132, "r²SCAN": 129, "PBEsol": 129, "LDA": 138}, "C44_GPa": {"r²SCAN+rVV10": 74, "r²SCAN": 74, "PBEsol": 70, "LDA": 73}, "sound_speed_along_c_km_per_s": {"r²SCAN+rVV10": 8.27, "r²SCAN": 8.26, "PBEsol": 7.96, "LDA": 8.04}, "gap_eV": {"r²SCAN+rVV10": 3.43, "r²SCAN": 3.46, "PBEsol": 2.98, "LDA": 2.97, "HSE06": 4.26}, "lattice_constants_A": {"r²SCAN+rVV10": [3.284, 5.188], "r²SCAN": [3.287, 5.204], "PBEsol": [3.291, 5.167], "LDA": [3.268, 5.113]}, "what_explains_them_in_r²SCAN+rVV10": {"c_over_a": 1.579, "mean_u": 0.3885, "least_and_most_buckling_of_a_column_A": [0.33, 0.74], "volume_per_cation_site_A3": 24.23, "density_g_per_cm3": 3.824, "by_element": {"Al": {"coordination": 3.9, "bond_A": 1.904, "bader_charge_e": 2.49, "born_charge_11_33_e": [2.64, 2.71], "shift_against_N_pm_per_MV_per_cm": 0.26, "shift_against_N_pm_per_percent_of_strain": 0.73}, "Y": {"coordination": 4.0, "bond_A": 2.201, "bader_charge_e": 1.95, "born_charge_11_33_e": [3.26, 3.34], "shift_against_N_pm_per_MV_per_cm": 0.42, "shift_against_N_pm_per_percent_of_strain": 2.2}, "Sc": {"coordination": 4.0, "bond_A": 2.081, "bader_charge_e": 1.87, "born_charge_11_33_e": [3.04, 3.25], "shift_against_N_pm_per_MV_per_cm": 0.46, "shift_against_N_pm_per_percent_of_strain": 2.06}, "N": {"coordination": 3.6, "bond_A": 1.958, "bader_charge_e": -2.25, "born_charge_11_33_e": [-2.84, -2.95]}}, "mean_stress_in_the_plane_GPa": -5.1, "effective_polar_frequency_11_33_per_cm": [574, 477], "ions'_part_of_the_permittivity_33": {"linear": 7.74, "between fields of ±1 MV/cm": 7.72}, "with_the_ions_clamped": {"e33_C_per_m2": -0.63, "C33_GPa": 360}, "ions'_part_of_e33_C_per_m2": {"linear": 2.63, "between strains of ±0.5%": 2.64}}}}, "changes": {"from": "Al0.75Sc0.25N with Y on 16.7% of the cation sites, as a (0001) film at 0% biaxial strain", "the wurtzite phase's static permittivity along c": {"r²SCAN+rVV10": -1.23, "r²SCAN": -1.23, "PBEsol": -1.47, "LDA": -1.44, "methods_agree_on_the_sign": "yes"}, "the wurtzite phase's e33, in C/m²": {"r²SCAN+rVV10": -0.54, "r²SCAN": -0.54, "PBEsol": -0.61, "LDA": -0.62, "methods_agree_on_the_sign": "yes"}, "the wurtzite phase's d33 with its plane clamped, in pm/V": {"r²SCAN+rVV10": -4.22, "r²SCAN": -4.17, "PBEsol": -5.59, "LDA": -5.46, "methods_agree_on_the_sign": "yes"}, "the wurtzite phase's thickness coupling kt², in %": {"r²SCAN+rVV10": -7.5, "r²SCAN": -7.4, "PBEsol": -9.1, "LDA": -9.1, "methods_agree_on_the_sign": "yes"}, "the wurtzite phase's C33, in GPa": {"r²SCAN+rVV10": 33, "r²SCAN": 33, "PBEsol": 34, "LDA": 34, "methods_agree_on_the_sign": "yes"}}, "r²SCAN+rVV10_structure_of_the_wurtzite_phase": {"cell_A": [[9.853, 0.0, 0.0], [0.0, 11.378, 0.0], [0.0, 0.0, 10.375]], "fractional_positions": {"Al": "0.0023 0.0023 0.0030; 0.1620 0.2459 0.0150; 0.9951 0.1585 0.2470; 0.1673 0.4117 0.2415; 0.9943 0.0023 0.4988; 0.9969 0.1528 0.7534; 0.0020 0.4895 0.0106; 0.1608 0.9256 0.2557; 0.0076 0.5095 0.5034; 0.1601 0.7576 0.5104; 0.9981 0.6747 0.7568; 0.1591 0.9210 0.7473; 0.3417 0.1665 0.2562; 0.5018 0.4070 0.2619; 0.5133 0.2501 0.4942; 0.3348 0.4962 0.0179; 0.4951 0.7540 0.0081; 0.5033 0.9241 0.2514; 0.4935 0.7530 0.4973; 0.4914 0.9176 0.7569; 0.8449 0.2423 0.0014; 0.6683 0.1681 0.2450; 0.8339 0.2428 0.4977; 0.6734 0.1581 0.7576; 0.8348 0.7581 0.0104; 0.8327 0.9314 0.2462; 0.6628 0.4959 0.5003; 0.8451 0.9198 0.7645", "Y": "0.1636 0.2494 0.4827; 0.1705 0.4187 0.7668; 0.0074 0.6693 0.2396; 0.6672 0.0150 0.5110; 0.8438 0.4024 0.7275; 0.6712 0.4917 0.9986; 0.8298 0.7534 0.4957; 0.6638 0.6796 0.7582", "Sc": "0.1651 0.7537 0.9826; 0.3219 0.9967 0.0101; 0.4954 0.2488 0.0004; 0.3339 0.9893 0.4858; 0.3301 0.1585 0.7460; 0.4975 0.4071 0.7322; 0.3328 0.6797 0.2455; 0.3340 0.5101 0.4780; 0.3342 0.6725 0.7413; 0.6680 0.9967 0.9848; 0.8360 0.4003 0.2634; 0.6573 0.6703 0.2404", "N": "0.0031 0.0023 0.1870; 0.1674 0.2418 0.2070; 0.9789 0.1564 0.4282; 0.1539 0.4326 0.4252; 0.9984 0.9980 0.6878; 0.1482 0.2376 0.6965; 0.0030 0.1623 0.9437; 0.1709 0.4133 0.9824; 0.0035 0.4823 0.1896; 0.1774 0.7784 0.1770; 0.0177 0.6649 0.4502; 0.1456 0.9143 0.4402; 0.0087 0.5258 0.6846; 0.1543 0.7605 0.7024; 0.9841 0.6546 0.9528; 0.1519 0.9269 0.9286; 0.3316 0.0042 0.2176; 0.5004 0.2488 0.2004; 0.3609 0.1653 0.4392; 0.5096 0.4083 0.4466; 0.3286 0.9871 0.6930; 0.5188 0.2284 0.6797; 0.3176 0.1684 0.9490; 0.4757 0.4161 0.9335; 0.3396 0.4904 0.2065; 0.4955 0.7710 0.1864; 0.3240 0.6917 0.4504; 0.5074 0.9038 0.4301; 0.3385 0.5051 0.6737; 0.4921 0.7720 0.6772; 0.3458 0.6558 0.9537; 0.4861 0.9053 0.9378; 0.6627 0.0071 0.1958; 0.8359 0.2317 0.1829; 0.6738 0.1924 0.4234; 0.8410 0.4161 0.4728; 0.6675 0.9912 0.7358; 0.8328 0.2103 0.6772; 0.6801 0.1774 0.9372; 0.8615 0.3989 0.9451; 0.6604 0.4865 0.2097; 0.8257 0.7719 0.1955; 0.6390 0.6533 0.4463; 0.8431 0.9322 0.4267; 0.6620 0.4996 0.6862; 0.8514 0.7662 0.7079; 0.6665 0.6858 0.9761; 0.8520 0.9138 0.9477"}}, "run_times": ["one phase's search with PET-MAD, and its r²SCAN+rVV10 relaxations in our DFT code, 2 runs (96 atoms): 200 to 244 s each on 8 vCPUs (AMD EPYC).", "one phase's r²SCAN+rVV10 relaxations in our DFT code as a clamped film, with starts and steps from PET-MAD (96 atoms): 141 s on 8 vCPUs (Intel Xeon).", "r²SCAN+rVV10 relaxations and responses to fields and strains, for 1 phase, in our DFT code (96 atoms): 1,402 s on 16 vCPUs (Intel Xeon).", "the phases relaxed again in r²SCAN, in our DFT code, with steps from PET-MAD (96 atoms): 327 s on 8 vCPUs (Intel Xeon).", "r²SCAN relaxations and responses to fields and strains, for 1 phase, in our DFT code (96 atoms): 815 s on 16 vCPUs (Intel Xeon 6975P-C).", "the phases relaxed again in PBEsol, in our DFT code, with steps from PET-MAD (96 atoms): 94 s on 8 vCPUs (Intel Xeon).", "PBEsol relaxations and responses to fields and strains, for 1 phase, in our DFT code (96 atoms): 420 s on 16 vCPUs (Intel Xeon 6975P-C).", "the phases relaxed again in LDA, in our DFT code, with steps from PET-MAD (96 atoms): 94 s on 8 vCPUs (Intel Xeon).", "LDA relaxations and responses to fields and strains, for 1 phase, in our DFT code (96 atoms): 360 s on 16 vCPUs (AMD EPYC).", "HSE06 single points in our DFT code, with a search for lower electronic states (96 atoms): 143 s on 16 vCPUs (AMD EPYC)."]}